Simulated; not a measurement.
{"formula": "Ti2GaN", "space_group": "P6_3/mmc", "property": "relaxed structure and ground state", "method": {"name": "RPBE", "program": "dft", "in_general": "The crystal is relaxed with density functional theory in a plane-wave PAW code, using RPBE, a GGA functional, with spin. DFT starts from a learned potential's guess (PET-MAD or PET-OMat) where that lies near the starting structure, and from the starting structure too where the guess goes far. A few collinear magnetic orders are tried wherever a moment survives, and the relaxation keeps the starting symmetry unless such an order lowers it. All this is at 0 K, for perfectly ordered crystals, without zero-point energy, spin–orbit coupling, a Hubbard U or long-range dispersion forces."}, "values": {"volume_Å3_per_atom": 13.4, "density_g_per_cm3": 5.56, "formation_energy_eV_per_atom": -1.099, "band_gap_eV": 0.0, "magnetic_order": "none"}, "structure": {"cell": {"a": 3.033, "c": 13.455}, "sites": [["Ti", "4f", "1/3", "2/3", 0.5861], ["Ga", "2c", "1/3", "2/3", 0.25], ["N", "2a", 0, 0, 0]], "relaxed_in": "RPBE", "starting_structure": "a calculated one from the Materials Project", "before_relaxation": {"space_group": "P6_3/mmc", "cell": {"a": 3.001, "c": 13.27}, "sites": [["Ti", "4f", "1/3", "2/3", 0.5872], ["Ga", "2c", "1/3", "2/3", 0.25], ["N", "2a", 0, 0, 0]]}}, "notes_on_the_results": {"notes": ["Relaxed Ti₂GaN: space group P6_3/mmc, 8 atoms in the primitive cell, 13.40 Å³ per atom, 5.56 g/cm³", "Neighbours: Ti has 3 N at 2.10 Å, 3 Ga at 2.82 Å and 9 Ti (3 at 2.90 and 6 at 3.03 Å). Ga has 6 Ti at 2.82 Å and 6 Ga at 3.03 Å [anticuboctahedron]. N has 6 Ti at 2.10 Å [NTi₆ octahedron].", "Formation energy: −1.099 eV per atom, from hcp Ti (space group P6_3/mmc), α-Ga (space group Cmce) and N₂ molecules.", "Magnetism: no moments. No lower state came from starting with parallel spins.", "Band gap (RPBE): none, so it is a metal. The density of states at the Fermi level, averaged over about 0.1 eV, is 0.45 per eV per atom."]}, "run_times": {"this_calculation": ["RPBE single point, 5 runs (8 atoms): from 4 s (432 k-points, light settings) to 6 s (1,024 k-points) on 4 vCPUs (AMD EPYC), summing to 26 s.", "RPBE relaxation, 2 runs (8 atoms): 9 s (1,024 k-points, 4 steps) and 11 s (432 k-points, 6 steps) on 4 vCPUs (AMD EPYC).", "RPBE single point with band energies (8 atoms, 507 k-points, bands at 174 k-points): 9 s on 4 vCPUs (AMD EPYC).", "Together these used 3.7 vCPU-minutes."]}}